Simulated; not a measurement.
{"formula": "SO3", "space_group": "P2_1/c", "property": "core-level shift in X-ray photoemission", "of": {"line": "O 1s", "reference": "IrO₂, in space group 136"}, "method": {"name": "r²SCAN without spin–orbit coupling, with a core electron taken out of one atom in a supercell of 64 atoms, and the valence electrons relaxed (ΔSCF). Our own script subtracts the reference crystal's result", "program": "VASP 6.6.1, with our DFT code and pydefect 0.10.1 for a charged supercell's images", "known_error": "In our tests on 16 lines of oxides with a gap, 11 shifts were 0.4 to 1.5 eV above the measured ones, by 1.1 on average, and the others, which were Ti's and those of the narrow-gap Bi₂O₂Se, were up to 0.8 below them."}, "notes": ["The hole leaves the supercell charged. The screening part includes a correction of +0.89 eV for its periodic images, with the electrons' permittivity of 2.3 to 2.7 that our DFT code gives in r²SCAN.", "Counted from the valence band's top, as the known error's measurements of such crystals are too, a shift tells as much of that top as of the atom's charge. Counted from the Fermi level, as most spectra are, the line would lie higher by up to that top's real distance from the conduction band. The top is r²SCAN's, whose error differs between kinds of state, so a small shift between two crystals with unlike tops may be the functional's.", "The sites of O are numbered as the structure lists them, and a value without a site is the mean over its atoms.", "A positive shift is a higher binding energy than the reference's. The initial-state part is from the level's depth in the ground state, and the screening part is positive where the hole is screened less well than in the reference. Satellites, vibrations and surfaces are left out.", "The level's depth is from the crystal's own cell, and the screening part from two runs of the supercell with the same settings, with the hole and without. There the hole's atom is a species of its own, and the others may have softer PAW files.", "The reference was calculated at its measured structure.", "The remaining notes are on the crystal's structure and ground state.", "The gap in r²SCAN+rVV10 is typically 20 to 30% too narrow, by our tests."], "values": {"binding_energy_from_the_valence_band_top_eV": 529.97, "binding_energy_shift_eV": -0.03, "initial_state_part_eV": -3.0, "screening_part_eV": 2.96, "binding_energy_from_the_valence_band_top_by_site_eV": {"O1": 530.88, "O2": 529.5, "O3": 529.51}, "binding_energy_shift_by_site_eV": {"O1": 0.88, "O2": -0.5, "O3": -0.49}, "initial_state_part_by_site_eV": {"O1": -1.79, "O2": -3.61, "O3": -3.6}, "screening_part_by_site_eV": {"O1": 2.67, "O2": 3.12, "O3": 3.1}, "counted_from": "the valence band's top", "reference_counted_from": "the Fermi level"}, "structure": {"cell": {"a": 6.062, "b": 4.03, "c": 8.849, "beta": 109.94}, "sites": [["S", "4e", 0.1807, 0.0239, 0.295], ["O", "4e", 0.0029, 0.2269, 0.6645], ["O", "4e", 0.2868, 0.196, 0.4403], ["O", "4e", 0.2977, 0.6473, 0.7059]], "relaxed_in": "r²SCAN+rVV10", "starting_structure": "a measured one from the Crystallography Open Database"}, "ground_state": {"method": "r²SCAN+rVV10", "program": "our DFT code", "energy_above_hull_meV_per_atom": 0, "magnetic_order": "none"}, "notes_on_the_results": {"notes": ["The remaining notes are on the crystal's structure and ground state.", "Its volume ends 8% smaller than in the measured structure from which it began. The calculation leaves out thermal and zero-point expansion."]}, "run_times": {"this_property": ["Our DFT code, r²SCAN DFPT permittivity and Born charges with their ground state (16 atoms, 50 k-points, 50-point k-mesh for the density and further k-points of its own for the field's response): 6 s on 16 vCPUs (AMD EPYC).", "pydefect, image-charge correction: 1 s on 4 vCPUs (AMD EPYC).", "Its runs, timed or not, include those on its reference."]}}